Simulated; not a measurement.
{"formula": "Hf3NiRh2Ga3", "space_group": "P-62m", "property": "relaxed structure and formation energy", "method": {"name": "r²SCAN", "program": "dft", "known_error": "On alloys and other crystals with few anions or none in our tests, it missed measured formation enthalpies by 0.05 eV per atom and volumes by 1.5% on average. Its competing phases and elements may have used any of our builds. Put on one zero, their energies agreed within 0.13 meV per atom in nine of ten, but about one magnetic run in fifty ended in another state."}, "notes": ["A learned potential took the relaxation's first steps, and DFT finished it. No distortion of lower symmetry was looked for, except any that an order of spins or orbitals brings, so the crystal may be unstable against one.", "The values with spin–orbit coupling rest on a further run, with no atom moved. All the others leave it out.", "The hull is built from a list of measured and predicted phases of these elements, in the same method. Most of those were relaxed by a learned potential and then loosely by DFT, which in a few left the potential's cell as it was.", "In our tests the cohesive energies of 22 transition metals missed by 0.4 eV per atom on average, and a compound carries its elements' errors in proportion.", "The states at the Fermi level are averaged over about 0.1 eV.", "Our list of phases has no other structure of this formula, so none was compared."], "structure": {"cell": {"a": 7.198, "c": 3.226}, "sites": [["Hf", "3f", 0.3904, 0, 0], ["Ni", "1a", 0, 0, 0], ["Rh", "2d", "1/3", "2/3", 0.5], ["Ga", "3g", 0.7381, 0, 0.5]], "relaxed_in": "r²SCAN", "before_relaxation": {"source": "a calculated one from the Open Quantum Materials Database", "space_group": "P-62m", "cell": {"a": 7.131, "c": 3.364}, "sites": [["Hf", "3f", 0.3989, 0, 0], ["Ni", "1a", 0, 0, 0], ["Rh", "2d", "1/3", "2/3", 0.5], ["Ga", "3g", 0.7438, 0, 0.5]]}}, "values": {"formation_energy_eV_per_atom": -0.815, "energy_above_hull_meV_per_atom": 0, "cohesive_energy_eV_per_atom": 5.61, "band_gap_eV": 0.0, "states_at_fermi_level_per_eV_per_atom": 0.4, "unenhanced_sommerfeld_coefficient_mJ_per_K2_per_mol_of_atoms": 0.94, "density_g_per_cm3": 11.57, "volume_Å3_per_atom": 16.09, "magnetic_order": "none", "formation_energy_with_spin_orbit_eV_per_atom": -0.816, "band_gap_with_spin_orbit_eV": 0.0, "states_at_fermi_level_with_spin_orbit_per_eV_per_atom": 0.39, "dimensions_of_bonding": 3, "is_polar": false, "nearest_neighbours_Å": {"Ni–Ga": 2.48, "Rh–Ga": 2.69, "Hf–Rh": 2.75}, "neighbours": {"Hf": "4 Rh at 2.75 Å, 1 Ni at 2.81 Å, 6 Ga (4 at 2.96 and 2 at 2.98 Å) and 2 Hf at 3.23 Å", "Ni": "6 Ga at 2.48 Å and 3 Hf at 2.81 Å", "Rh": "3 Ga at 2.69 Å, 6 Hf at 2.75 Å and 2 Rh at 3.23 Å", "Ga": "2 Ni at 2.48 Å, 2 Rh at 2.69 Å and 6 Hf (4 at 2.96 and 2 at 2.98 Å)"}, "shortest_distances_of_other_pairs_Å": {"Ni–Ni": 3.23, "Ga–Ga": 3.23}, "lowest_mixture_of_other_formulas": [{"formula": "HfRhGa", "space_group": "P-62m", "share_of_atoms": 0.667, "formation_energy_eV_per_atom": -0.873, "structure_is_from": "the Materials Project"}, {"formula": "HfNiGa", "space_group": "P-62m", "share_of_atoms": 0.333, "formation_energy_eV_per_atom": -0.672, "structure_is_from": "the Materials Project"}], "energy_above_that_mixture_meV_per_atom": -8}, "notes_on_the_results": {"notes": ["The formation energy is relative to hcp Hf, ferromagnetic fcc Ni, fcc Rh and α-Ga.", "The relaxed crystal is itself among the listed phases, one from OQMD.", "No lower state came from starting with parallel or opposed spins."]}, "run_times": {"relaxation_and_ground_state": ["The learned potential PET-OMat, first guess at the structure, which DFT may not use (9 atoms): 11 s on 4 vCPUs (AMD EPYC).", "r²SCAN single point, 11 runs: from 13 s (9 atoms, 300 k-points, light settings) to 49 s (18 atoms, 150 k-points, spin-polarised, light settings) on 4 vCPUs (AMD EPYC), summing to 4.7 min.", "r²SCAN single point (18 atoms, 198 k-points, spin-polarised, light settings): 40 s on 16 vCPUs (AMD EPYC).", "r²SCAN relaxation (9 atoms, 297 k-points, 6 steps): 35 s on 4 vCPUs (AMD EPYC).", "r²SCAN relaxation (9 atoms, 735 k-points, 4 steps): 16 s on 16 vCPUs (AMD EPYC).", "r²SCAN single point with band energies (9 atoms, 432 k-points, bands at 144 k-points): 14 s on 16 vCPUs (AMD EPYC).", "r²SCAN single point with density of states (9 atoms, 144 k-points, 1,152-point k-mesh for the density of states): 22 s on 4 vCPUs (AMD EPYC).", "r²SCAN+SOC single point with density of states (9 atoms, 144 k-points, 1,152-point k-mesh for the density of states): 42 s on 16 vCPUs (AMD EPYC).", "Together these used 53 vCPU-minutes."]}}